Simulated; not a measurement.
{"formula": "Nb3Be3Ga2", "space_group": "Cmcm", "property": "electric field gradients and quadrupole couplings", "method": {"name": "r²SCAN", "program": "dft", "known_error": "In our tests on 74 crystals, 83 quadrupole couplings of various elements lay typically 10% from the measured ones, and within 25% four times in five, though small ones can be far off."}, "notes": ["The gradients are for atoms at rest. Vzz is the tensor's principal value of largest size. A coupling is the size of eQVzz/h, for the isotope's tabulated quadrupole moment Q (Stone, IAEA, INDC(NDS)-0833, 2021). A site's number counts its element's sites in the structure's order."], "structure": {"cell": {"a": 3.565, "b": 9.616, "c": 12.512}, "sites": [["Nb", "4c", 0, 0.1257, 0.25], ["Nb", "8f", 0, 0.4369, 0.1175], ["Be", "4c", 0, 0.8517, 0.25], ["Be", "8f", 0, 0.0964, 0.0371], ["Ga", "8f", 0, 0.2804, 0.597]], "relaxed_in": "r²SCAN", "starting_structure": "a calculated one from the Alexandria database"}, "values": {"sites": {"Nb1": {"Vzz_1e21_V_per_m2": 5.1, "asymmetry": 0.58, "isotope": "93Nb", "quadrupole_coupling_size_MHz": 39.5, "highest_NQR_line_MHz": 6.39}, "Nb2": {"Vzz_1e21_V_per_m2": -5.24, "asymmetry": 0.74, "isotope": "93Nb", "quadrupole_coupling_size_MHz": 40.6, "highest_NQR_line_MHz": 6.45}, "Be1": {"Vzz_1e21_V_per_m2": 0.13, "asymmetry": 0.15, "isotope": "9Be", "quadrupole_coupling_size_MHz": 0.17, "highest_NQR_line_MHz": 0.085}, "Be2": {"Vzz_1e21_V_per_m2": 0.27, "asymmetry": 0.57, "isotope": "9Be", "quadrupole_coupling_size_MHz": 0.341, "highest_NQR_line_MHz": 0.179}, "Ga": {"Vzz_1e21_V_per_m2": -5.61, "asymmetry": 0.71, "Vzz_axis": "at 56° to its shortest bond (to Be)", "isotope": "69Ga", "quadrupole_coupling_size_MHz": 23.2, "highest_NQR_line_MHz": 12.5}}}, "ground_state": {"method": "r²SCAN", "program": "dft", "energy_above_hull_meV_per_atom": 18, "magnetic_order": "none"}, "notes_on_the_results": {"notes": ["By Löwdin's projections, Ga's p orbital along the axis of Vzz holds 0.79 electrons, and the two across it 0.70 each on average. These counts move charge from anions to cations, so they compare only between sites with like neighbours, and to about 0.03 electron. In our tests an imbalance of under 0.2 electron followed the gradient poorly.", "At Nb1, Nb2, Be1 and Be2, a coarser mesh of k-points may change the gradient by up to a quarter, or by 0.04 × 10²¹ V/m² where it is small."]}, "run_times": {"this_property": ["r²SCAN single point with electric field gradients, 2 runs (16 atoms): 9 s (450 k-points) and 24 s (882 k-points) on 16 vCPUs (Intel Xeon).", "r²SCAN single point (16 atoms, 450 k-points): 23 s on 16 vCPUs (Intel Xeon).", "Together these used 15 vCPU-minutes."]}}